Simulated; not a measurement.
{"material": "amorphous Ti₅₉Si₂₉Hf₁₂ oxide", "family": "amorphous high-κ oxides", "design": {"base": "Ti", "second": "Hf", "second_percent": 12, "third": "Si", "third_percent": 29, "fourth": null, "fourth_percent": 0, "nitrogen": 0}, "nominal_atomic_percent": {"Hf": 4.0, "O": 66.67, "Si": 9.67, "Ti": 19.67}, "method": "One cell of this glass, which learned potentials quenched from the melt and DFT then relaxed. One cell's values scatter about the glass's. Springs kept the hot anions from pairing. So fast a quench leaves more disorder than a real glass has, and the composition may really crystallise or unmix. VASP then calculated the cells in r²SCAN+rVV10 at one k-point, without spin. A cell counts as relaxed if no force is over 0.15 eV/Å. A learned potential proposes how the ions follow a strain or a field, and directions in which it slides are pinned. That can leave one cell's modulus a fifth too high. The moduli are Voigt's averages, an upper bound. Neighbours are counted within 1.32 times the cation's usual distance to its three nearest anions, and their means are over the cations. The mean bond length averages each kind of bond's median. The formation energy is from the elements' crystals and molecules, whose runs had their own cutoff and k-meshes, with no correction. The electrons' responses are plain r²SCAN's. The spectrum is of independent electrons on a finer mesh, with the empty bands raised by HSE06's shift. Tauc's line is fitted where α is 30,000 to 200,000 per cm, and no gap is given where it ends well below the cells' lowest transitions. The index is at 633 nm, from ε∞ in a finite field, with that spectrum's dispersion.", "check_against_measurements": {"summary": "Against measurements on dense films and bulk glasses of oxides and oxynitrides, this method's mean error, and its root-mean-square error in a change, were: density 1% low and 5% (45 cases); Young's modulus 18% low and 21% (29 cases); index 1% high and 3% (34 cases); dielectric constant κ 3% low and 37% (76 cases); Tauc gap 13% low and 23% (31 cases, and 1 with no value). Over amorphous materials of all sorts, they were 1% high and 2% for 50 bond lengths, and 1% high and 13% for 53 coordination numbers. No formation energy or thermal conductivity was compared.", "properties": {"density": {"bar": "met", "least_change_taken_as_resolved": "12%"}, "Young's modulus": {"bar": "missed, with an error in a change of 21% (23% among films), against a bar of 11% and 64% for predicting no change", "least_change_taken_as_resolved": "26%"}, "refractive index": {"bar": "missed, with an error in a change of 4.1% among films, against a bar of 3.5% and 19% for predicting no change", "least_change_taken_as_resolved": "7%"}, "dielectric constant κ": {"bar": "missed, with an error in a change of 37% (45% among films), against a bar of 15% and 90% for predicting no change", "least_change_taken_as_resolved": "57%"}, "Tauc gap": {"bar": "missed, with an error in a change of 23%, against a bar of 9% and 39% for predicting no change", "least_change_taken_as_resolved": "26%"}, "mean bond length": {"bar": "missed, with an error in a change of 2.7% among films, against a bar of 2% and 22% for predicting no change", "least_change_taken_as_resolved": "4%"}, "mean coordination number": {"bar": "missed, with an error in a change of 13% (15% among films), against a bar of 10% and 69% for predicting no change", "least_change_taken_as_resolved": "17%"}}}, "atoms_in_the_cell": {"Hf": 4, "O": 68, "Si": 10, "Ti": 20}, "density_g_per_cm3": 4.112, "youngs_modulus_gpa": 99.119, "mean_coordination": 5.088, "mean_bond_length_angstrom": 1.888, "formation_energy_ev_per_atom": -3.225, "static_dielectric_constant": 16.357, "refractive_index": 2.082, "tauc_gap_ev": 4.311, "bulk_modulus_gpa": 73.843, "shear_modulus_gpa": 38.831, "electronic_dielectric_constant": 4.14, "hse06_gap_between_levels_at_gamma_ev": 4.204, "failures": [], "structure_from_the_learned_potential": {"cubic_cell_side_angstrom": 10.713, "positions_angstrom": {"Hf": [[6.179, 2.717, 8.498], [4.972, 1.544, 1.289], [8.809, 5.033, 2.615], [4.873, 8.526, 5.704]], "O": [[10.163, 7.441, 1.093], [3.652, 8.515, 9.741], [8.13, 3.199, 7.606], [1.137, 6.127, 4.839], [0.741, 7.221, 7.496], [4.871, 8.008, 1.735], [10.001, 2.351, 9.253], [6.081, 7.211, 10.443], [2.083, 10.207, 3.091], [8.66, 1.308, 0.164], [3.173, 6.174, 8.128], [7.126, 4.05, 9.872], [2.419, 7.062, 2.056], [0.217, 5.399, 2.443], [3.168, 8.787, 6.994], [7.598, 4.014, 3.818], [7.452, 5.772, 1.162], [9.967, 4.311, 4.379], [9.741, 0.104, 8.548], [6.528, 9.794, 9.854], [4.421, 5.071, 0.647], [6.539, 0.95, 4.582], [1.187, 4.506, 8.333], [5.568, 5.54, 3.118], [7.847, 9.092, 7.561], [9.262, 3.641, 1.28], [9.409, 5.075, 9.733], [5.548, 1.935, 10.163], [0.958, 6.867, 9.935], [3.422, 3.523, 9.467], [0.714, 1.506, 2.292], [5.107, 6.692, 6.305], [1.893, 3.816, 3.686], [7.137, 5.085, 5.979], [7.266, 0.928, 8.053], [6.745, 8.76, 5.151], [8.635, 0.801, 3.032], [8.647, 2.169, 5.49], [5.156, 4.34, 7.614], [5.181, 3.421, 4.741], [5.884, 3.062, 2.168], [4.904, 1.705, 7.005], [1.722, 1.357, 4.725], [0.084, 2.161, 6.734], [3.166, 2.679, 1.233], [9.863, 10.003, 0.332], [1.618, 9.158, 0.974], [7.968, 8.863, 1.772], [3.539, 8.559, 4.141], [9.743, 5.272, 6.829], [5.426, 9.733, 7.488], [2.577, 3.131, 6.555], [8.923, 6.925, 3.308], [3.881, 10.245, 0.917], [2.082, 0.447, 6.868], [1.813, 4.742, 0.486], [9.03, 7.502, 9.401], [6.918, 6.204, 8.247], [10.257, 9.304, 2.909], [0.944, 8.992, 5.347], [8.745, 10.434, 5.512], [1.232, 9.225, 9.115], [0.956, 0.75, 10.564], [9.175, 7.81, 5.779], [4.104, 10.606, 5.426], [6.337, 0.162, 1.669], [3.489, 0.495, 9.142], [3.983, 1.481, 3.314]], "Si": [[6.822, 10.083, 8.294], [10.049, 0.779, 10.017], [3.227, 4.019, 0.288], [9.281, 8.125, 2.333], [0.709, 4.887, 3.921], [8.114, 8.988, 5.964], [6.022, 5.603, 7.028], [8.174, 0.933, 4.571], [1.583, 1.898, 6.277], [5.998, 4.007, 3.471]], "Ti": [[3.158, 8.733, 2.287], [8.791, 3.353, 10.347], [10.428, 8.345, 10.084], [9.233, 1.61, 7.507], [7.678, 6.115, 9.846], [5.596, 6.219, 1.414], [2.211, 2.177, 2.992], [5.189, 8.818, 10.707], [2.464, 7.811, 8.365], [3.898, 0.207, 7.441], [8.049, 10.704, 1.481], [1.149, 6.309, 1.061], [4.957, 1.619, 4.958], [0.203, 7.405, 5.773], [8.625, 4.108, 5.885], [2.366, 10.242, 10.212], [2.99, 4.353, 7.929], [10.608, 5.664, 8.398], [2.282, 10.1, 4.957], [0.557, 10.423, 1.866]]}}, "structure_relaxed_by_dft": {"cubic_cell_side_angstrom": 10.708, "positions_angstrom": {"Hf": [[6.175, 2.712, 8.492], [4.957, 1.521, 1.292], [8.816, 5.034, 2.615], [4.857, 8.511, 5.704]], "O": [[10.151, 7.442, 1.076], [3.668, 8.504, 9.764], [8.099, 3.189, 7.588], [1.168, 6.155, 4.844], [0.752, 7.212, 7.49], [4.875, 8.001, 1.732], [9.981, 2.363, 9.253], [6.094, 7.206, 10.448], [2.065, 10.219, 3.076], [8.639, 1.311, 0.157], [3.183, 6.168, 8.167], [7.133, 4.064, 9.861], [2.432, 7.07, 2.031], [0.218, 5.434, 2.455], [3.17, 8.78, 7.018], [7.62, 3.99, 3.819], [7.463, 5.762, 1.157], [9.98, 4.334, 4.393], [9.735, 0.121, 8.526], [6.565, 9.78, 9.849], [4.42, 5.062, 0.663], [6.528, 0.938, 4.58], [1.197, 4.502, 8.348], [5.598, 5.524, 3.12], [7.867, 9.082, 7.537], [9.289, 3.621, 1.304], [9.414, 5.082, 9.752], [5.568, 1.932, 10.175], [0.975, 6.887, 9.931], [3.437, 3.519, 9.466], [0.704, 1.519, 2.282], [5.062, 6.672, 6.305], [1.903, 3.836, 3.668], [7.133, 5.1, 5.96], [7.262, 0.92, 8.047], [6.733, 8.702, 5.151], [8.613, 0.791, 2.995], [8.65, 2.145, 5.474], [5.166, 4.329, 7.613], [5.192, 3.41, 4.756], [5.882, 3.027, 2.185], [4.893, 1.696, 7.027], [1.707, 1.377, 4.722], [0.078, 2.183, 6.735], [3.162, 2.673, 1.236], [9.842, 10.004, 0.318], [1.588, 9.164, 0.968], [7.945, 8.842, 1.723], [3.533, 8.582, 4.132], [9.718, 5.215, 6.87], [5.432, 9.715, 7.484], [2.58, 3.151, 6.536], [8.886, 6.925, 3.3], [3.852, 10.243, 0.946], [2.095, 0.47, 6.867], [1.807, 4.743, 0.478], [9.048, 7.489, 9.377], [6.903, 6.216, 8.235], [10.228, 9.293, 2.905], [0.941, 9.052, 5.348], [8.732, 10.383, 5.446], [1.232, 9.243, 9.107], [0.943, 0.769, 10.55], [9.195, 7.774, 5.771], [4.111, 10.591, 5.441], [6.293, 0.11, 1.672], [3.509, 0.478, 9.171], [3.968, 1.467, 3.326]], "Si": [[6.836, 10.063, 8.278], [10.031, 0.785, 10.007], [3.222, 4.017, 0.293], [9.253, 8.114, 2.313], [0.725, 4.914, 3.928], [8.117, 8.947, 5.938], [6.012, 5.601, 7.014], [8.165, 0.916, 4.544], [1.581, 1.917, 6.278], [6.015, 3.985, 3.481]], "Ti": [[3.153, 8.749, 2.28], [8.8, 3.361, 10.367], [10.421, 8.352, 10.066], [9.218, 1.626, 7.499], [7.664, 6.088, 9.837], [5.595, 6.215, 1.428], [2.204, 2.189, 2.988], [5.214, 8.817, 0.005], [2.475, 7.806, 8.399], [3.897, 0.196, 7.463], [8.008, 10.684, 1.447], [1.148, 6.318, 1.051], [4.946, 1.612, 4.963], [0.244, 7.451, 5.769], [8.615, 4.103, 5.86], [2.342, 10.254, 10.225], [3.0, 4.358, 7.933], [10.604, 5.662, 8.395], [2.295, 10.133, 4.938], [0.529, 10.427, 1.886]]}}, "run_times": ["melt and quench on the learned potential PET-MAD-S 1.6 (with VASP's single points, to correct its pressure), 6 runs (99 to 102 atoms): 7,094 to 8,251 s each on 4 vCPUs (AMD EPYC).", "r²SCAN+rVV10 relaxation in VASP, 6 runs (99 to 102 atoms): 522 to 8,890 s each on 16 vCPUs (AMD EPYC, Intel Xeon).", "r²SCAN response to a field in VASP, 4 runs (99 to 102 atoms): 1,360 to 2,743 s each on 16 vCPUs (AMD EPYC, Intel Xeon).", "r²SCAN response to a field in VASP (again, by damped steps, as the Born charges had missed their sum rule) (102 atoms): 3,021 s on 16 vCPUs (AMD EPYC).", "r²SCAN+rVV10 force constants in VASP, 4 runs (99 to 102 atoms): 873 to 1,885 s each on 16 vCPUs (AMD EPYC, Intel Xeon).", "r²SCAN+rVV10 elastic constants in VASP, 6 runs (99 to 102 atoms): 1,281 to 2,175 s each on 16 vCPUs (AMD EPYC, Intel Xeon).", "HSE06 levels in VASP, 4 runs (99 to 102 atoms): 233 to 257 s each on 16 vCPUs (AMD EPYC, Intel Xeon).", "r²SCAN optical spectrum in VASP, 4 runs (99 to 102 atoms): 793 to 931 s each on 16 vCPUs (AMD EPYC)."]}